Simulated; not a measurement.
{"formula": "Cr2FeNi9", "space_group": "P4/mmm", "property": "magnetic ground state among collinear orders", "method": {"name": "r²SCAN", "program": "dft", "known_error": "On metals of V to Ni other than oxides and halides in our tests, it told rightly whether a magnet has a net moment or is an antiferromagnet in 82 of 96, made strong magnets' net moments 14% too large on average, and gave moments to 13 of 22 that have no magnetic order. Its competing phases and elements may have used any of our builds. Put on one zero, their energies agreed within 0.13 meV per atom in nine of ten, but about one magnetic run in fifty ended in another state."}, "notes": ["The moments are spins alone, and a site's is that within a sphere whose radius is about 0.4 of its atom's shortest bond.", "A label such as Ni1 counts that element's sites, in the structure's order.", "The polarisation is averaged over about 0.1 eV.", "Moments that are too large can reverse the polarisation's sign, as they do in iron.", "r²SCAN puts the magnetic metals Cr, Fe and Co too low in energy beside many of their compounds, so one that has been made can seem unstable, most of all where that element is among its competing phases.", "In our tests r²SCAN made most magnetic metals' net moments too large, a few by over half. A weak moment can be several times too large, and even a large one may not be real."], "caution": "Some of these results are doubtful; see the notes after them.", "values": {"magnetic_order": "ferromagnetic", "kind_of_order_is_decided_in_this_method": true, "net_moment_μB_per_formula_unit": 13.21, "magnetisation_T": 1.17, "site_moments_μB": {"Cr": 2.6, "Fe": 3.19, "Ni1": 0.77, "Ni2": 0.36, "Ni3": 0.45, "Ni4": 0.68}, "spin_polarisation_at_fermi_level_percent": 24, "list_of_orders": [{"order": "parallel spins", "energy_meV_per_magnetic_atom": 0}, {"order": "Cr opposed to Fe (spins opposed in none of the Cr–Cr pairs at 3.53 Å and all of the Cr–Fe pairs at 3.54 Å)", "energy_meV_per_magnetic_atom": 25}, {"order": "spins opposed in 1/10 of the Cr–Cr pairs at 3.53 Å and half of the Cr–Fe pairs at 3.54 Å", "energy_meV_per_magnetic_atom": 29}, {"order": "spins opposed in all of the Cr–Cr pairs at 3.53 Å and none of the Cr–Fe pairs at 3.54 Å", "energy_meV_per_magnetic_atom": 64}]}, "structure": {"cell": {"a": 3.528, "c": 10.594}, "sites": [["Cr", "2g", 0, 0, 0.3341], ["Fe", "1a", 0, 0, 0], ["Ni", "1c", 0.5, 0.5, 0], ["Ni", "2e", 0, 0.5, 0.5], ["Ni", "2h", 0.5, 0.5, 0.3318], ["Ni", "4i", 0, 0.5, 0.1635]], "relaxed_in": "r²SCAN", "starting_structure": "a calculated one from the Alexandria database"}, "ground_state": {"method": "r²SCAN", "program": "dft", "energy_above_hull_meV_per_atom": 21}, "notes_on_the_results": {"notes": ["By their coarse meshes of k-points, the list's energies can be several meV off.", "This is the lowest state found from 15 collinear starts. The list's distances and energies, per magnetic atom, are from rougher runs with fewer k-points, on the structure relaxed from parallel spins. With the two compared states relaxed and with the full k-points, the best other state lies 26 meV per magnetic atom higher. The list leaves out further states, from +31 up. The atoms that count as magnetic here are all of the Cr, all of the Fe and 5/9 of the Ni."]}}